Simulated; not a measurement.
{"formula": "Ga3AlN4", "space_group": "Cm", "property": "core-level shift in X-ray photoemission", "of": {"line": "Ga 2p", "reference": "gallium, in space group 64"}, "method": {"name": "r²SCAN without spin–orbit coupling, with a core electron taken out of one atom in a supercell of 64 atoms, and the valence electrons relaxed (ΔSCF). Our own script subtracts the reference crystal's result", "program": "VASP 6.6.1, with our DFT code and pydefect 0.10.1 for a charged supercell's images", "known_error": "In our tests on 31 lines of mostly covalent crystals with a gap and no oxygen or halogen, it missed the measured shifts by 0.3 eV on average, usually too high, and by about 0.9 in diamond, AlN and ZnS, while in ionic oxides most shifts were about 1 eV too high."}, "notes": ["The hole leaves the supercell charged. The screening part includes a correction of +0.45 eV for its periodic images, with the electrons' permittivity of 5.0 to 5.2 that our DFT code gives in r²SCAN.", "Counted from the valence band's top, as the known error's measurements of such crystals are too, a shift tells as much of that top as of the atom's charge. Counted from the Fermi level, as most spectra are, the line would lie higher by up to that top's real distance from the conduction band. The top is r²SCAN's, whose error differs between kinds of state, so a small shift between two crystals with unlike tops may be the functional's.", "The sites of Ga are numbered as the structure lists them, and a value without a site is the mean over its atoms.", "A positive shift is a higher binding energy than the reference's. The initial-state part is from the level's depth in the ground state, and the screening part is positive where the hole is screened less well than in the reference. Satellites, vibrations and surfaces are left out.", "The level's depth is from the crystal's own cell, and the screening part from two runs of the supercell with the same settings, with the hole and without. There the hole's atom is a species of its own, and the others may have softer PAW files.", "The reference was calculated at its measured structure.", "The remaining notes are on the crystal's structure and ground state.", "The gap in r²SCAN is typically 20 to 30% too narrow, by our tests."], "structure": {"cell": {"a": 11.647, "b": 3.164, "c": 5.477, "beta": 118.05}, "sites": [["Ga", "2a", 0, 0, 0], ["Ga", "2a", 0.2487, 0, 0.5817], ["Ga", "2a", 0.498, 0, 0.4964], ["Al", "2a", 0.7482, 0, 0.0808], ["N", "2a", 0.1908, 0, 0.1837], ["N", "2a", 0.4379, 0, 0.7712], ["N", "2a", 0.6879, 0, 0.6937], ["N", "2a", 0.9332, 0, 0.2651]], "relaxed_in": "r²SCAN", "starting_structure": "an ordered model of a disordered alloy, made by putting other elements into a structure from the Materials Project or the Crystallography Open Database and relaxing it with the learned potential PET-OMat"}, "values": {"binding_energy_from_the_valence_band_top_eV": 1115.52, "binding_energy_shift_eV": -0.88, "initial_state_part_eV": -2.41, "screening_part_eV": 1.53, "binding_energy_from_the_valence_band_top_by_site_eV": {"Ga1": 1115.51, "Ga2": 1115.55, "Ga3": 1115.49}, "binding_energy_shift_by_site_eV": {"Ga1": -0.89, "Ga2": -0.85, "Ga3": -0.91}, "initial_state_part_by_site_eV": {"Ga1": -2.42, "Ga2": -2.38, "Ga3": -2.44}, "screening_part_by_site_eV": {"Ga1": 1.53, "Ga2": 1.53, "Ga3": 1.53}, "counted_from": "the valence band's top", "reference_counted_from": "the Fermi level"}, "ground_state": {"method": "r²SCAN", "program": "our DFT code", "energy_above_hull_meV_per_atom": 4, "magnetic_order": "none"}, "run_times": {"this_property": ["Our DFT code, r²SCAN DFPT permittivity and Born charges with their ground state (8 atoms, 243 k-points, further k-points of its own for the field's response): 14 s on 16 vCPUs (AMD EPYC).", "pydefect, image-charge correction: 2 s on 4 vCPUs (AMD EPYC).", "Its runs, timed or not, include those on its reference."]}}